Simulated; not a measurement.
{"formula": "LiCoBO3", "space_group": "P-1", "property": "orbital make-up of the electronic states", "method": {"name": "r²SCAN+U (U = 2.3 eV on Co), with Löwdin's projections of the states", "program": "our DFT code", "known_error": "In our tests on eleven compounds of Cr to Ni, VASP's U, which acts on other orbitals than our DFT code's, gave the d states 1 to 9 points more of the valence edge, in one made the lowest empty state another band's, and moved the d states' centre up by up to 0.4 eV and the anion's p down by up to 0.6 in the five where those were compared, while another choice of orbitals often changes a share by 10 to 60% of itself."}, "notes": ["Our DFT code projects the states on free atoms' orbitals, made orthogonal by Löwdin's method, and our own script averages over energy, so counts and shares are approximate.", "A shell's centre is the mean energy of the middle 80% of its filled states, over all its element's atoms, and its marks are the means around their 10% and 90% points. Its count includes its share of the bonds, so a formally empty shell has one too.", "What a shell has below the lowest energy that is counted, as in the 2s bands of N, O and F, is left out, so its count can be short.", "Energies are from the valence-band top, and states are counted down to −12 eV. A shell may have gaps between its marks, so its centre is a mean and needn't be a level. Weight in a distant band can pull a mark far out, and the centre too.", "The U lowers the filled states of the shell that it acts on and raises the empty ones, so these figures depend on its size.", "The shares of the highest filled and the lowest empty state are means over any states that are degenerate with them. Those within 0.3 eV can differ, since a flatter band nearby can outweigh that state.", "The rest of the states lies in shells that aren't named, such as most elements' outer s, or in no orbital, as between the atoms. Most metals' empty p shells aren't projected on, so their neighbours' counts and shares take in part of that weight.", "The remaining notes are on the crystal's structure and ground state.", "In our tests on oxides, the gap in r²SCAN with a U missed measured ones by 0.5 eV on average, and was about as often too wide as too narrow.", "r²SCAN+U can choose the wrong magnetic order, or give one to a crystal that really has none."], "caution": "The crystal's structure or ground state is in some doubt; see the notes after the results.", "values": {"filled_shells": {"Co 3d": {"electrons_per_atom": 7.2, "centre_eV": -2.34, "lower_mark_eV": -5.2, "upper_mark_eV": -0.2}, "B 2p": {"electrons_per_atom": 1.0, "centre_eV": -5.06, "lower_mark_eV": -6.1, "upper_mark_eV": -2.5}, "O 2p": {"electrons_per_atom": 5.1, "centre_eV": -3.4, "lower_mark_eV": -6.4, "upper_mark_eV": -0.8}}, "shares_within_0.3_eV_of_the_valence_band_top_percent": {"Co 3d": 65, "O 2p": 33, "the rest": 1}, "shares_within_0.3_eV_of_the_conduction_band_bottom_percent": {"Co 3d": 87, "O 2p": 7, "B 2p": 1, "the rest": 5}, "shares_of_the_highest_filled_state_percent": {"Co 3d": 63, "O 2p": 36, "B 2p": 1, "the rest": 1}, "shares_of_the_lowest_empty_state_percent": {"Co 3d": 88, "O 2p": 6, "B 2p": 1, "the rest": 5}}, "structure": {"cell": {"a": 5.112, "b": 5.109, "c": 5.995, "alpha": 62.89, "beta": 64.57, "gamma": 60.06}, "sites": [["Li", "2i", 0.1244, 0.2622, 0.1752], ["Co", "2i", 0.2528, 0.1124, 0.7235], ["B", "2i", 0.42, 0.5781, 0.2384], ["O", "2i", 0.1758, 0.8634, 0.184], ["O", "2i", 0.2933, 0.4318, 0.7952], ["O", "2i", 0.3783, 0.295, 0.3189]], "relaxed_in": "r²SCAN+U (U = 2.3 eV on Co)", "starting_structure": "a calculated one from the Alexandria database"}, "ground_state": {"method": "r²SCAN+U", "program": "our DFT code", "energy_above_hull_meV_per_atom": 0, "magnetic_order": "antiferromagnetic"}, "notes_on_the_results": {"notes": ["The remaining notes are on the crystal's structure and ground state.", "The electrons with a U may settle in several states, and this is the lowest that a search found in this cell."]}, "run_times": {"this_property": ["Our DFT code, r²SCAN+U single point with density of states (24 atoms, 90 k-points, 924-point k-mesh for the density of states, spin-polarised): 2.0 min on 16 vCPUs (Intel Xeon)."]}}